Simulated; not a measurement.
{"formula": "Sr3In2Bi4", "space_group": "Pnnm", "property": "electric field gradients and quadrupole couplings", "method": {"name": "r²SCAN+rVV10", "program": "dft", "known_error": "In our tests on 74 crystals, 83 quadrupole couplings of various elements lay typically 10% from the measured ones, and within 25% four times in five, though small ones can be far off."}, "notes": ["The gradients are for atoms at rest. Vzz is the tensor's principal value of largest size. A coupling is the size of eQVzz/h, for the isotope's tabulated quadrupole moment Q (Stone, IAEA, INDC(NDS)-0833, 2021, and for Bi arXiv:2503.19488). A site's number counts its element's sites in the structure's order. The gradients are calculated with harder PAW data than usual, which can change the gradients at elements other than Bi by about a tenth.", "Spin–orbit coupling is left out, which can move the gradients at and beside In and Bi. In our tests it moved some heavy elements' by next to nothing, and Bi's in Bi₂Se₃ by over half."], "caution": "Some of these results are doubtful; see the notes after them.", "values": {"sites": {"Sr1": {"Vzz_1e21_V_per_m2": -2.56, "asymmetry": 0.69, "isotope": "87Sr", "quadrupole_coupling_size_MHz": 18.9, "highest_NQR_line_MHz": 3.02}, "Sr2": {"Vzz_1e21_V_per_m2": 1.47, "asymmetry": 0.04, "isotope": "87Sr", "quadrupole_coupling_size_MHz": 10.8, "highest_NQR_line_MHz": 1.8}, "In": {"Vzz_1e21_V_per_m2": -5.06, "asymmetry": 0.58, "isotope": "115In", "quadrupole_coupling_size_MHz": 94.5, "highest_NQR_line_MHz": 15.3}, "Bi1": {"Vzz_1e21_V_per_m2": -52.8, "asymmetry": 0.7, "Vzz_axis": "at 87° to its shortest bond (to In)", "isotope": "209Bi", "quadrupole_coupling_size_MHz": 539, "highest_NQR_line_MHz": 86.1}, "Bi2": {"Vzz_1e21_V_per_m2": -70.5, "asymmetry": 0.23, "Vzz_axis": "along c", "isotope": "209Bi", "quadrupole_coupling_size_MHz": 720, "highest_NQR_line_MHz": 119}}}, "structure": {"cell": {"a": 7.298, "b": 17.905, "c": 4.901}, "sites": [["Sr", "2a", 0, 0, 0], ["Sr", "4g", 0.3019, 0.1965, 0], ["In", "4g", 0.1463, 0.4119, 0], ["Bi", "4g", 0.2168, 0.829, 0], ["Bi", "4g", 0.252, 0.5716, 0]], "relaxed_in": "r²SCAN+rVV10", "starting_structure": "a calculated one from the Alexandria database"}, "ground_state": {"method": "r²SCAN+rVV10", "program": "dft", "energy_above_hull_meV_per_atom": 7, "magnetic_order": "none"}, "notes_on_the_results": {"notes": ["By Löwdin's projections, Bi1's p orbital along the axis of Vzz holds 1.42 electrons, and the two across it 1.16 each on average; Bi2's p orbital along the axis of Vzz holds 1.45 electrons, and the two across it 1.12 each on average. These counts move charge from anions to cations, so they compare only between sites with like neighbours, and to about 0.03 electron. In our tests such counts followed large changes of a gradient, but not always those of about 10%.", "At Sr1, Sr2 and In, a coarser mesh of k-points may change the gradient by up to a quarter, or by 0.04 × 10²¹ V/m² where it is small.", "The remaining notes are on the crystal's structure and ground state.", "The ground state's bands, in r²SCAN+rVV10, touch or overlap only slightly, and that functional can close a real gap.", "Spin–orbit coupling takes the ground state's density of states at the Fermi level from 0.02 to 0.09 per eV per atom."]}, "run_times": {"this_property": ["r²SCAN+rVV10 single point with electric field gradients, 2 runs (18 atoms, 800 eV cutoff): 59 s (140 k-points) and 2.1 min (324 k-points) on 16 vCPUs (AMD EPYC).", "r²SCAN+rVV10 single point (18 atoms, 140 k-points): 43 s on 16 vCPUs (AMD EPYC).", "Together these used 61 vCPU-minutes."]}}